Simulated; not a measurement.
{"formula": "CrRh2Se4", "space_group": "C2/m", "property": "relaxed structure and formation energy", "method": {"name": "r²SCAN", "program": "dft", "known_error": "On magnetic metals in our tests, it missed measured formation enthalpies by 0.08 eV per atom and volumes by 2% on average. Its competing phases and elements may have used one too. Put on one zero, their energies agreed within 0.13 meV per atom in nine of ten, but about one magnetic run in fifty ended in another state."}, "notes": ["A learned potential took the relaxation's first steps, and DFT finished it. No distortion of lower symmetry was looked for, except any that an order of spins or orbitals brings, so the crystal may be unstable against one.", "The hull is built from a list of measured and predicted phases of these elements, in the same method. Most of those were relaxed by a learned potential and then loosely by DFT, which in a few left the potential's cell as it was.", "In our tests the cohesive energies of 22 transition metals missed by 0.4 eV per atom on average, and a compound carries its elements' errors in proportion.", "The states at the Fermi level are averaged over about 0.1 eV.", "A label such as Se1 counts that element's sites, in the structure's order.", "Our list of phases has no other structure of this formula, so none was compared.", "Without a U, r²SCAN can turn an insulating sulfide or selenide with moments into a metal, as r²SCAN did GaV₄S₈ in our tests, though most such metals had no gap in HSE06 either.", "r²SCAN can give a metal moments that are too large, or that the real one lacks, and can choose the wrong order."], "structure": {"cell": {"a": 12.884, "b": 3.685, "c": 6.503, "beta": 119.03}, "sites": [["Cr", "2a", 0, 0, 0], ["Rh", "4i", 0.2582, 0, 0.2723], ["Se", "4i", 0.1315, 0, 0.4614], ["Se", "4i", 0.3672, 0, 0.0299]], "relaxed_in": "r²SCAN", "before_relaxation": {"source": "a calculated one from the Materials Project", "space_group": "C2/m", "cell": {"a": 12.725, "b": 3.72, "c": 6.571, "beta": 119.6}, "sites": [["Cr", "2a", 0, 0, 0], ["Rh", "4i", 0.2602, 0, 0.2755], ["Se", "4i", 0.1279, 0, 0.4572], ["Se", "4i", 0.3673, 0, 0.0284]]}}, "values": {"formation_energy_eV_per_atom": -0.565, "energy_above_hull_meV_per_atom": 42, "cohesive_energy_eV_per_atom": 4.06, "band_gap_eV": 0.0, "states_at_fermi_level_per_eV_per_atom": 0.24, "unenhanced_sommerfeld_coefficient_mJ_per_K2_per_mol_of_atoms": 0.56, "density_g_per_cm3": 7.06, "volume_Å3_per_atom": 19.28, "magnetic_order": "antiferromagnetic", "kind_of_order_is_decided_in_this_method": true, "net_moment_μB_per_formula_unit": 0.0, "dimensions_of_bonding": 3, "is_polar": false, "nearest_neighbours_Å": {"Rh–Se": 2.45, "Cr–Se": 2.59}, "neighbours": {"Cr": "6 Se (4 at 2.59 and 2 at 2.63 Å) and 2 Rh at 2.91 Å [CrSe₆ octahedron]", "Rh": "6 Se at 2.45 to 2.61 Å and 1 Cr at 2.91 Å [RhSe₆ octahedron, angles 82 to 98°]", "Se1": "3 Rh (2 at 2.45 and 1 at 2.47 Å) and 1 Cr at 2.63 Å", "Se2": "3 Rh (1 at 2.57 and 2 at 2.61 Å) and 2 Cr at 2.59 Å"}, "shortest_distances_of_other_pairs_Å": {"Rh–Rh": 3.58, "Cr–Cr": 3.68}, "lowest_mixture_of_other_formulas": [{"formula": "Rh3Se4", "space_group": "C2/m", "share_of_atoms": 0.625, "formation_energy_eV_per_atom": -0.495, "structure_is_by_analogy": true}, {"formula": "Cr2Se3", "space_group": "R-3", "share_of_atoms": 0.357, "formation_energy_eV_per_atom": -0.834, "structure_is_from": "the Materials Project"}, {"formula": "Rh", "share_of_atoms": 0.018}], "energy_above_that_mixture_meV_per_atom": 42}, "notes_on_the_results": {"notes": ["Through its 6 Se, Cr shares faces with 2 Rh, edges with 2 Cr, and corners with 12 Rh. Through its 6 Se, Rh shares a face with 1 Cr, edges with 6 Rh, and corners with 6 Cr.", "The formation energy is relative to antiferromagnetic bcc Cr, fcc Rh and trigonal Se.", "The relaxed crystal is itself among the listed phases, one from the Materials Project, and the Materials Project or the COD lists a sample in its space group.", "It has no gap, as the valence and conduction bands overlap, by at least 0.47 eV."]}, "run_times": {"relaxation_and_ground_state": ["r²SCAN single point (7 atoms, 72 k-points, spin-polarised): 14 s on 4 vCPUs (AMD EPYC).", "r²SCAN single point, 19 runs (spin-polarised): from 9 s (7 atoms, 432 k-points, light settings) to 53 s (28 atoms, 144 k-points, light settings) on 16 vCPUs, summing to 6.4 min.", "r²SCAN relaxation, 2 runs (spin-polarised): 19 s (7 atoms, 288 k-points, 7 steps) and 22 s (14 atoms, 160 k-points, 6 steps) on 16 vCPUs (AMD EPYC).", "r²SCAN single point with band energies, 3 runs (14 atoms, 384 k-points, spin-polarised): from 27 s (bands at 15 k-points) to 70 s (bands at 236 k-points) on 16 vCPUs (AMD EPYC), summing to 2.2 min.", "Together these used 2.5 vCPU-hours."]}}